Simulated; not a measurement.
{"formula": "CrAu4", "space_group": "I4/m", "property": "surface energy and work function", "of": {"face": "(1 1 0)", "termination": "Au, with Au at 0.94 Å and Cr at 1.82 Å beneath it as cut"}, "method": {"name": "r²SCAN on a slab", "program": "dft", "known_error": "In our r²SCAN tests on four faces of Fe and Ni, work functions were 0.25 to 1.0 eV too low, and Fe's mean surface energy matched measurement; other magnets' are untested."}, "notes": ["The slab was started in the crystal's magnetic order, and no other was tried at the face.", "The surface stress is rough: in our test on one face of a metal, it went from 0.8 to 1.9 N/m with the mesh and the thickness.", "The moments are sizes, for each element's outermost atoms, however deep those lie. Each is within a sphere whose radius is about 0.4 of its atom's shortest bond, so a change in that bond at the face changes the value by that alone.", "The cut breaks 42.7 Au–Au (2.86 to 2.93 Å) and 10.7 Cr–Au (2.87 Å) bonds per nm², for the two new faces together.", "The slab is bare and stoichiometric. A learned potential (PET-OMat) chose its cut and starting positions, from which r²SCAN relaxed it. A reconstruction may have been missed, and no other thickness was tried.", "The values leave out spin–orbit coupling.", "The remaining notes are on the crystal's structure and ground state.", "r²SCAN can give a metal moments that are too large, or that the real one lacks, and can choose the wrong order."], "values": {"surface_energy_J_per_m2": 1.24, "work_function_eV": 4.89, "tensile_surface_stress_averaged_over_directions_N_per_m": 1.4, "outer_atoms_move_out_from_slab_middle_A": {"Au": -0.16}, "moment_within_spheres_of_topmost_atoms_μB": {"Cr": 3.75}, "their_moment_within_spheres_in_the_crystal_μB": {"Cr": 3.78}}, "structure": {"cell": {"a": 6.432, "c": 4.124}, "sites": [["Cr", "2a", 0, 0, 0], ["Au", "8h", 0.203, 0.397, 0]], "relaxed_in": "r²SCAN", "starting_structure": "a calculated one from the Materials Project", "slab": {"atoms": 30, "thickness_A": 13.6, "surface_cell": {"a": 4.12, "b": 9.1, "gamma": 90.0}}}, "ground_state": {"method": "r²SCAN", "program": "dft", "energy_above_hull_meV_per_atom": 0, "magnetic_order": "antiferromagnetic"}, "run_times": {"this_property": ["The learned potential PET-OMat, first guess at the structure, which DFT may not use (10 atoms): 8 s on 4 vCPUs (Intel Xeon).", "The learned potential PET-OMat, screening and relaxations of candidate slabs, 3 runs (at most 96 atoms): from 40 s (1 face) to 1.9 min (15 faces) on 16 vCPUs, summing to 3.3 min.", "r²SCAN relaxation in a fixed cell, 4 runs (spin-polarised, cell with vacuum): from 2.8 min (30 atoms, 36 k-points, 4 steps) to 43 min (40 atoms, 30 k-points, 5 steps) on 16 vCPUs, summing to 67 min.", "r²SCAN single point, 3 runs (spin-polarised, cell with vacuum): from 9.2 min to 17 min (both of those: 40 atoms, 72 k-points) on 32 vCPUs, summing to 38 min.", "r²SCAN single point, 4 runs (spin-polarised): from 39 s (10 atoms, 1,260 k-points) to 3.1 min (10 atoms, 1,344 k-points) on 16 vCPUs, summing to 7.1 min.", "Together these used 41 vCPU-hours.", "These runs were for 4 cuts of its faces together."]}}